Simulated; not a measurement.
{"material": "amorphous AlPO₄ on monolayer MoS₂", "family": "amorphous insulators on monolayer channels", "design": {"channel": "MoS2", "host": "P", "guest": "Al", "share": 0.5, "nitrogen": 0}, "what": "one periodic stack of amorphous AlPO₄ and monolayer MoS₂, with two interfaces", "formula": "Al21Mo12H8O88P21S24", "method": "A stack is periodic, with one perfect trigonal prismatic sheet of 12 formula units between the two faces of a film of the insulator. The film was melted and quenched alone by the learned potential PET-MAD, with every mass set to 25 u, and four hydrogens on each face, which extra anions balance (two H₂O in an oxide). Restraints kept it within 21 Å, the anions apart, and each hydrogen on an anion near its face. That potential, with D3's dispersion, laid the sheet on the film and set the stack's height. Then r²SCAN+rVV10 relaxed its atoms for up to about eight steps at Γ, and r²SCAN at one other k-point lined up the sheet and the film's middle by the potentials at their atoms. The insulator's edges are medians over 6 cells of the glass alone, which PET-MAD quenched and r²SCAN relaxed. They are from PBE0 with 1/ε∞ of exact exchange, in one snapshot of PET-MAD's zero-point and 300 K vibrations. The sheet is cut from the 2H crystal, as r²SCAN+rVV10 relaxes that. Its edges are the free sheet's in HSE06, each moved as spin–orbit coupling moves r²SCAN's. The code is our DFT code, but for the crystal, the spin–orbit shifts and the glass's ε∞, which are VASP's.", "check_against_measurements": {"summary": "This method failed its check, against 20 barriers for holes by photoemission on MoS₂ and WS₂ of one or more layers. A change of insulator was 1.31 eV off (root mean square), where 0.5 was allowed and predicting no change gives 1.28. The values were 1.0 eV off, and the worst, one each of TiO₂ and ZnO, 2.5 eV. Three changes of channel on silica were 0.95 eV off, against 0.57. Six conduction edges by internal photoemission were from 0.4 eV too low to 1.4 eV too high. These figures are from before hydrogen was tethered to the anions in the melt. The channel's gap, which the barrier for electrons subtracts, is unchecked, as are the density, the permittivity and the bonds.", "properties": {}}, "caveats": ["The barriers rest on the dipoles of the film's faces, which the potential and the assumed amount of hydrogen set, and the standard errors leave that out. The potential feels no long-range field, and nothing keeps a film unpolarised. So a stack's barriers are for the film's middle, between faces whose own can differ by 2 eV. An insulator that is grown on a sheet may meet it quite differently, and its screening of the sheet's gap isn't included.", "A stack has a gap if r²SCAN gives it over 0.3 eV at its one k-point. The others are averaged in, and the mean is unsound if they are the majority.", "By our own rule, a cell is partly crystallised if its cations' strongest Bragg peak is over half a perfect crystal's. Glassy ones have 0.15 to 0.4 of it, and some lie between.", "The hybrid's gaps of these glasses can miss those of real films by about 2 eV either way. Silica's is 9.9 eV against a measured 8.9 (Afanas'ev and Stesmans, 2000).", "The quick quench leaves defects in some films, such as molecules of water, or silicon with under four anions."], "against_photoemission": "This very pair wasn't compared. In the check's Al₂O₃ on monolayer MoS₂, the insulator's conduction edge over the channel's valence edge is 0.31 eV above one group's measured value, and the barrier for holes is 0.61 eV below one group's measured value. In the check's Al₂O₃ on multilayer MoS₂, the barrier for holes is within 0.1 eV of the median of 2 series of measurements (whose values span 0.0 eV). In the check's Al₀.₅₇Hf₀.₄₃O₁.₇₂ on multilayer MoS₂, the barrier for holes is 0.18 eV below one group's measured value. In the check's Al₀.₇₁Hf₀.₂₉O₁.₆₅ on multilayer MoS₂, the barrier for holes is 0.25 eV below one group's measured value. This design may miss by another amount.", "this_stack": {"electron_barrier_ev": 4.317, "hole_barrier_ev": 2.661, "r2scan_gap_at_one_k_point_ev": 0.05}, "mean_of_all_stacks": {"electron_barrier_ev": 3.181, "hole_barrier_ev": 3.795, "percent_with_a_gap": 75.0}, "partly_crystallised": false, "strongest_bragg_peak_of_the_cations": 0.205, "closest_pair_across_without_hydrogen": {"atoms": "S–O", "angstrom": 2.77}, "hydrogens_on_no_anion": 0, "oxygens_with_two_or_more_hydrogens": 2, "quench_ps": 14.1, "structure_from_learned_potential": {"lattice_angstrom": [[11.0, 0.0, 0.0], [-5.5, 9.526, 0.0], [0.0, 0.0, 27.082]], "sites_fractional": [["Mo", 0.1617, 0.6412, 0.0659], ["S", 0.8269, 0.304, 0.0099], ["S", 0.8293, 0.3088, 0.1236], ["Mo", 0.3276, 0.9742, 0.0659], ["S", 0.9948, 0.64, 0.0087], ["S", 0.9937, 0.6395, 0.1227], ["Mo", 0.1611, 0.141, 0.0659], ["S", 0.8273, 0.8076, 0.009], ["S", 0.8275, 0.8059, 0.1239], ["Mo", 0.3279, 0.4747, 0.0661], ["S", 0.9935, 0.1397, 0.0089], ["S", 0.9955, 0.1408, 0.1238], ["Mo", 0.4949, 0.8073, 0.0664], ["S", 0.161, 0.4742, 0.0086], ["S", 0.1617, 0.4753, 0.1237], ["Mo", 0.494, 0.308, 0.0661], ["S", 0.1612, 0.9742, 0.0085], ["S", 0.1609, 0.9745, 0.1233], ["Mo", 0.6605, 0.6403, 0.066], ["S", 0.3275, 0.3082, 0.0085], ["S", 0.3268, 0.308, 0.1233], ["Mo", 0.8275, 0.9734, 0.0669], ["S", 0.4945, 0.6413, 0.0088], ["S", 0.4946, 0.6406, 0.1236], ["Mo", 0.6612, 0.1401, 0.0673], ["S", 0.3293, 0.8083, 0.0087], ["S", 0.328, 0.8083, 0.1235], ["Mo", 0.8273, 0.473, 0.0659], ["S", 0.4957, 0.1413, 0.009], ["S", 0.4932, 0.1415, 0.1236], ["Mo", 0.9943, 0.8068, 0.066], ["S", 0.6606, 0.474, 0.0084], ["S", 0.6613, 0.4742, 0.1231], ["Mo", 0.995, 0.307, 0.0665], ["S", 0.6613, 0.9743, 0.0094], ["S", 0.6609, 0.9736, 0.1244], ["P", 0.3549, 0.8329, 0.5186], ["Al", 0.1415, 0.6646, 0.6103], ["O", 0.461, 0.8186, 0.5494], ["O", 0.3342, 0.127, 0.578], ["O", 0.8531, 0.6762, 0.3797], ["O", 0.2692, 0.5525, 0.4186], ["O", 0.2074, 0.731, 0.5404], ["O", 0.8494, 0.4089, 0.9142], ["Al", 0.9429, 0.4196, 0.7845], ["Al", 0.2569, 0.7208, 0.4079], ["O", 0.2646, 0.3173, 0.7803], ["O", 0.2948, 0.1307, 0.2493], ["O", 0.109, 0.899, 0.499], ["P", 0.6833, 0.2999, 0.3601], ["O", 0.9929, 0.6597, 0.5813], ["O", 0.27, 0.0892, 0.768], ["O", 0.5852, 0.3584, 0.773], ["P", 0.6506, 0.6296, 0.78], ["O", 0.7396, 0.6097, 0.585], ["O", 0.4896, 0.0379, 0.6111], ["O", 0.6363, 0.3415, 0.865], ["O", 0.3528, 0.5602, 0.5323], ["O", 0.2024, 0.2944, 0.6065], ["O", 0.3943, 0.2545, 0.8393], ["O", 0.5875, 0.8537, 0.8698], ["O", 0.6118, 0.3765, 0.3832], ["O", 0.6687, 0.5361, 0.2965], ["O", 0.0914, 0.3789, 0.3269], ["O", 0.3719, 0.4247, 0.4597], ["P", 0.9162, 0.427, 0.6699], ["O", 0.3449, 0.7992, 0.4648], ["O", 0.992, 0.5506, 0.2877], ["O", 0.9193, 0.8796, 0.742], ["O", 0.8253, 0.3075, 0.828], ["P", 0.3795, 0.2915, 0.2538], ["O", 0.2887, 0.0934, 0.4389], ["O", 0.1376, 0.7487, 0.9037], ["Al", 0.6836, 0.4142, 0.2522], ["O", 0.9763, 0.587, 0.8052], ["P", 0.9991, 0.8386, 0.7063], ["O", 0.7952, 0.8693, 0.3175], ["P", 0.6766, 0.8876, 0.8228], ["O", 0.132, 0.2797, 0.4223], ["P", 0.7564, 0.3017, 0.8776], ["O", 0.3599, 0.2248, 0.6758], ["O", 0.8407, 0.557, 0.2224], ["Al", 0.5591, 0.0169, 0.852], ["O", 0.6091, 0.1495, 0.38], ["O", 0.7146, 0.624, 0.8271], ["O", 0.6792, 0.1484, 0.8944], ["O", 0.688, 0.2898, 0.2088], ["O", 0.5914, 0.2284, 0.5473], ["O", 0.0173, 0.1445, 0.7586], ["Al", 0.8577, 0.6029, 0.6243], ["P", 0.4597, 0.1115, 0.5641], ["O", 0.1239, 0.9611, 0.683], ["O", 0.9598, 0.615, 0.4723], ["Al", 0.0422, 0.7239, 0.5195], ["O", 0.0368, 0.5822, 0.6661], ["O", 0.4235, 0.8065, 0.3757], ["O", 0.8962, 0.7294, 0.6715], ["P", 0.7621, 0.9659, 0.348], ["O", 0.5462, 0.6492, 0.6033], ["O", 0.5161, 0.124, 0.8141], ["O", 0.1629, 0.1445, 0.3368], ["Al", 0.5056, 0.9857, 0.3498], ["O", 0.0899, 0.6095, 0.3815], ["Al", 0.5403, 0.7398, 0.3979], ["O", 0.6133, 0.7564, 0.7859], ["P", 0.5842, 0.5474, 0.5797], ["Al", 0.4087, 0.6802, 0.5937], ["O", 0.6946, 0.9018, 0.398], ["O", 0.8408, 0.375, 0.3727], ["O", 0.6734, 0.2984, 0.303], ["O", 0.872, 0.6408, 0.9046], ["O", 0.7908, 0.4298, 0.6468], ["P", 0.2601, 0.7854, 0.872], ["O", 0.0864, 0.3917, 0.787], ["P", 0.0629, 0.7445, 0.7971], ["P", 0.2621, 0.1868, 0.8056], ["O", 0.152, 0.8351, 0.415], ["O", 0.499, 0.4032, 0.5995], ["O", 0.0727, 0.769, 0.74], ["O", 0.4537, 0.812, 0.6471], ["O", 0.9397, 0.7528, 0.2856], ["O", 0.6532, 0.9991, 0.799], ["O", 0.9634, 0.3379, 0.6414], ["O", 0.8309, 0.1474, 0.2166], ["P", 0.2689, 0.4158, 0.4164], ["O", 0.2172, 0.7903, 0.814], ["O", 0.1646, 0.3626, 0.7039], ["O", 0.2828, 0.3553, 0.257], ["O", 0.6566, 0.9922, 0.3187], ["O", 0.3898, 0.9272, 0.8803], ["O", 0.5817, 0.6331, 0.3628], ["Al", 0.2965, 0.1027, 0.3178], ["O", 0.3375, 0.4058, 0.3673], ["Al", 0.9818, 0.9845, 0.7976], ["O", 0.3919, 0.9882, 0.5231], ["P", 0.4504, 0.5613, 0.4938], ["Al", 0.7848, 0.7034, 0.3269], ["O", 0.3631, 0.9953, 0.3264], ["O", 0.2474, 0.8388, 0.6289], ["O", 0.8297, 0.9342, 0.8322], ["Al", 0.0038, 0.4653, 0.3412], ["O", 0.5254, 0.6871, 0.4607], ["O", 0.5667, 0.5426, 0.5207], ["O", 0.0291, 0.9744, 0.4248], ["Al", 0.0506, 0.1144, 0.3895], ["P", 0.9632, 0.6489, 0.2567], ["O", 0.4278, 0.2966, 0.31], ["O", 0.0975, 0.739, 0.2227], ["O", 0.5075, 0.3722, 0.2224], ["O", 0.3982, 0.9806, 0.6973], ["Al", 0.334, 0.2582, 0.6163], ["P", 0.3987, 0.9133, 0.6477], ["O", 0.3058, 0.6715, 0.8723], ["Al", 0.9785, 0.6661, 0.4116], ["Al", 0.1451, 0.3863, 0.6382], ["Al", 0.303, 0.0722, 0.704], ["O", 0.1311, 0.1055, 0.8361], ["P", 0.1548, 0.9606, 0.4459], ["Al", 0.2032, 0.3209, 0.3166], ["O", 0.8854, 0.3837, 0.7242], ["O", 0.0124, 0.8333, 0.8214], ["O", 0.9002, 0.0997, 0.361], ["Al", 0.544, 0.4629, 0.347], ["P", 0.1228, 0.3004, 0.7546], ["O", 0.2316, 0.567, 0.6155], ["P", 0.541, 0.2711, 0.8172], ["H", 0.7991, 0.0931, 0.2466], ["H", 0.6064, 0.1989, 0.2134], ["H", 0.7928, 0.2112, 0.2186], ["H", 0.1664, 0.8223, 0.2397], ["H", 0.9773, 0.7002, 0.9006], ["H", 0.857, 0.5368, 0.909], ["H", 0.4092, 0.7164, 0.8716], ["H", 0.8216, 0.6441, 0.8748]]}, "structure_after_r2scan": {"lattice_angstrom": [[11.0, 0.0, 0.0], [-5.5, 9.526, 0.0], [0.0, 0.0, 27.082]], "sites_fractional": [["Mo", 0.1621, 0.5882, 0.0709], ["S", 0.8278, 0.2525, 0.0131], ["S", 0.8288, 0.2552, 0.1275], ["Mo", 0.3279, 0.9213, 0.071], ["S", 0.9956, 0.5881, 0.0136], ["S", 0.9942, 0.5854, 0.128], ["Mo", 0.1616, 0.088, 0.0709], ["S", 0.8282, 0.7544, 0.0142], ["S", 0.8286, 0.7531, 0.1292], ["Mo", 0.327, 0.4202, 0.0711], ["S", 0.9937, 0.0858, 0.0136], ["S", 0.995, 0.0874, 0.1286], ["Mo", 0.4955, 0.7536, 0.0714], ["S", 0.1612, 0.4204, 0.0135], ["S", 0.1608, 0.4204, 0.1285], ["Mo", 0.4953, 0.2542, 0.071], ["S", 0.1611, 0.9205, 0.0136], ["S", 0.1618, 0.9215, 0.1284], ["Mo", 0.6621, 0.5875, 0.0712], ["S", 0.3283, 0.2542, 0.0135], ["S", 0.3276, 0.2539, 0.1283], ["Mo", 0.8275, 0.9198, 0.0717], ["S", 0.495, 0.5872, 0.0139], ["S", 0.4946, 0.5863, 0.1287], ["Mo", 0.6625, 0.0883, 0.0714], ["S", 0.3293, 0.7548, 0.0138], ["S", 0.3282, 0.7545, 0.1285], ["Mo", 0.8271, 0.4195, 0.0704], ["S", 0.4955, 0.0877, 0.0135], ["S", 0.495, 0.0883, 0.1286], ["Mo", 0.9955, 0.7534, 0.0714], ["S", 0.661, 0.4208, 0.0129], ["S", 0.6623, 0.4192, 0.1277], ["Mo", 0.9944, 0.2526, 0.0709], ["S", 0.6619, 0.9208, 0.014], ["S", 0.6617, 0.9209, 0.1291], ["P", 0.3489, 0.8563, 0.5107], ["Al", 0.1474, 0.6993, 0.6073], ["O", 0.4569, 0.8393, 0.5394], ["O", 0.3407, 0.1587, 0.5722], ["O", 0.8279, 0.6554, 0.377], ["O", 0.2504, 0.5472, 0.4211], ["O", 0.2044, 0.7567, 0.5351], ["O", 0.8564, 0.426, 0.919], ["Al", 0.9569, 0.4522, 0.7846], ["Al", 0.2479, 0.7072, 0.4039], ["O", 0.2816, 0.3505, 0.7763], ["O", 0.2645, 0.0961, 0.2601], ["O", 0.1141, 0.9264, 0.4904], ["P", 0.6739, 0.2865, 0.3617], ["O", 0.9998, 0.7009, 0.5801], ["O", 0.2903, 0.1222, 0.7647], ["O", 0.6165, 0.396, 0.7732], ["P", 0.6768, 0.6602, 0.7827], ["O", 0.7437, 0.64, 0.581], ["O", 0.5013, 0.0719, 0.6014], ["O", 0.6515, 0.3692, 0.8659], ["O", 0.3452, 0.5747, 0.5301], ["O", 0.2152, 0.3309, 0.6039], ["O", 0.4147, 0.2925, 0.8351], ["O", 0.6042, 0.8848, 0.8682], ["O", 0.605, 0.3657, 0.385], ["O", 0.6437, 0.5154, 0.2961], ["O", 0.0891, 0.3873, 0.3255], ["O", 0.3543, 0.4214, 0.4614], ["P", 0.9303, 0.4668, 0.6692], ["O", 0.3285, 0.8192, 0.4566], ["O", 0.9727, 0.5446, 0.2884], ["O", 0.9333, 0.9132, 0.7417], ["O", 0.8459, 0.3419, 0.8301], ["P", 0.3597, 0.2518, 0.262], ["O", 0.2519, 0.0889, 0.412], ["O", 0.1538, 0.7721, 0.9018], ["Al", 0.6689, 0.3953, 0.2539], ["O", 0.9913, 0.6187, 0.8065], ["P", 0.008, 0.867, 0.7058], ["O", 0.774, 0.8605, 0.3149], ["P", 0.693, 0.9189, 0.8213], ["O", 0.1116, 0.2792, 0.4233], ["P", 0.7703, 0.3275, 0.879], ["O", 0.3624, 0.2502, 0.6725], ["O", 0.8197, 0.5493, 0.2237], ["Al", 0.5728, 0.0448, 0.8501], ["O", 0.599, 0.1359, 0.3816], ["O", 0.7343, 0.6556, 0.8315], ["O", 0.6919, 0.1724, 0.8931], ["O", 0.704, 0.2829, 0.2124], ["O", 0.59, 0.2578, 0.5349], ["O", 0.034, 0.1782, 0.756], ["Al", 0.8621, 0.6384, 0.6223], ["P", 0.4634, 0.1413, 0.5553], ["O", 0.1349, 0.9852, 0.6816], ["O", 0.9446, 0.6326, 0.4738], ["Al", 0.0408, 0.7524, 0.517], ["O", 0.0509, 0.6214, 0.6644], ["O", 0.4112, 0.7872, 0.3717], ["O", 0.9017, 0.7606, 0.6709], ["P", 0.7408, 0.9599, 0.3436], ["O", 0.5445, 0.6721, 0.5983], ["O", 0.532, 0.1558, 0.8132], ["O", 0.1352, 0.1445, 0.3379], ["Al", 0.4887, 0.9732, 0.3501], ["O", 0.0738, 0.6051, 0.3829], ["Al", 0.5316, 0.7316, 0.3944], ["O", 0.6367, 0.785, 0.786], ["P", 0.5868, 0.5704, 0.5778], ["Al", 0.4105, 0.7076, 0.5867], ["O", 0.6796, 0.8979, 0.3946], ["O", 0.8319, 0.3633, 0.374], ["O", 0.6628, 0.2843, 0.3049], ["O", 0.8928, 0.6639, 0.9083], ["O", 0.8038, 0.4679, 0.6458], ["P", 0.2755, 0.8132, 0.8691], ["O", 0.1009, 0.4237, 0.785], ["P", 0.0744, 0.7755, 0.797], ["P", 0.2814, 0.221, 0.8017], ["O", 0.1078, 0.8343, 0.406], ["O", 0.5124, 0.4304, 0.6018], ["O", 0.0774, 0.794, 0.7394], ["O", 0.4659, 0.8466, 0.6378], ["O", 0.9119, 0.7409, 0.2882], ["O", 0.6625, 0.0243, 0.7962], ["O", 0.9748, 0.375, 0.6409], ["O", 0.8623, 0.1508, 0.2254], ["P", 0.2519, 0.4117, 0.4172], ["O", 0.2309, 0.8242, 0.8119], ["O", 0.1787, 0.3979, 0.7013], ["O", 0.282, 0.3375, 0.2596], ["O", 0.6305, 0.9783, 0.3143], ["O", 0.4037, 0.955, 0.8785], ["O", 0.5738, 0.6214, 0.362], ["Al", 0.2739, 0.089, 0.3427], ["O", 0.3237, 0.4041, 0.3689], ["Al", 0.9987, 0.0201, 0.7965], ["O", 0.3896, 0.0131, 0.5154], ["P", 0.438, 0.564, 0.4926], ["Al", 0.7524, 0.688, 0.326], ["O", 0.3409, 0.9791, 0.3352], ["O", 0.2597, 0.8759, 0.6216], ["O", 0.8478, 0.9745, 0.8309], ["Al", 0.9915, 0.4619, 0.3412], ["O", 0.5122, 0.6843, 0.4571], ["O", 0.5559, 0.548, 0.5194], ["O", 0.9913, 0.9785, 0.4235], ["Al", 0.0203, 0.1213, 0.3871], ["P", 0.9412, 0.6423, 0.2582], ["O", 0.4077, 0.2701, 0.3193], ["O", 0.0741, 0.741, 0.2252], ["O", 0.4884, 0.3181, 0.2291], ["O", 0.416, 0.0162, 0.6892], ["Al", 0.3415, 0.2868, 0.6132], ["P", 0.4119, 0.9486, 0.6393], ["O", 0.3218, 0.7001, 0.8667], ["Al", 0.9583, 0.6586, 0.4114], ["Al", 0.1557, 0.4215, 0.636], ["Al", 0.3142, 0.099, 0.7005], ["O", 0.1519, 0.1406, 0.8331], ["P", 0.1198, 0.9607, 0.4348], ["Al", 0.1909, 0.317, 0.3153], ["O", 0.9012, 0.425, 0.7237], ["O", 0.0257, 0.8659, 0.8212], ["O", 0.8732, 0.1003, 0.3545], ["Al", 0.528, 0.4438, 0.3484], ["P", 0.1384, 0.3342, 0.752], ["O", 0.2368, 0.601, 0.6118], ["P", 0.5624, 0.3047, 0.8165], ["H", 0.8026, 0.0724, 0.2463], ["H", 0.6258, 0.1885, 0.2143], ["H", 0.8211, 0.2116, 0.2273], ["H", 0.1212, 0.8377, 0.2369], ["H", 0.9984, 0.7208, 0.9025], ["H", 0.8735, 0.5591, 0.9128], ["H", 0.425, 0.7443, 0.8682], ["H", 0.8401, 0.6684, 0.8792]]}, "definitions": "The barrier for holes is the channel's valence edge less the insulator's, and that for electrons is the insulator's conduction edge less the channel's. By our own rule, the glass's valence edge passes over one filled level for every 20 anions, which in oxides usually puts it 0.2 to 0.7 eV under the highest, and with nitrogen can put it further. Its conduction edge passes over up to as many empty levels that are spread over fewer than ten atoms.", "run_times": ["r²SCAN and HSE06 on the channel in our DFT code, 2 runs (3 to 12 atoms): 8 to 30 s each on 16 vCPUs (AMD EPYC, Intel Xeon).", "melt, quench and vibrations of the glass with PET-MAD, 6 runs (114 atoms): 1,860 to 2,666 s each on 4 vCPUs (AMD EPYC, Intel Xeon).", "r²SCAN relaxation of the glass in our DFT code, 6 runs (114 atoms): 264 to 468 s each on 16 vCPUs (AMD EPYC, Intel Xeon).", "levels of the glass in our DFT code, once with HSE06 and twice with dielectric-dependent PBE0, 6 runs (114 atoms): 201 to 422 s each on 16 vCPUs (AMD EPYC).", "melt and quench of the film with PET-MAD, 16 runs (138 atoms): 1,365 to 2,712 s each on 4 vCPUs (AMD EPYC, Intel Xeon).", "relaxation of the sheet on the film with PET-MAD and D3, 16 runs (174 atoms): 286 to 828 s each on 4 vCPUs (AMD EPYC, Intel Xeon).", "r²SCAN+rVV10 relaxation of the stack in our DFT code, 16 runs (174 atoms): 56 to 280 s each on 16 vCPUs (AMD EPYC, Intel Xeon)."]}